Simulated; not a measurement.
{"formula": "AgRhTe4", "space_group": "P2/m", "property": "plasma frequency and Fermi velocity", "method": {"name": "r²SCAN+rVV10", "program": "The DFT code and BoltzTraP2 26.3.1", "known_error": "In our tests on 28 metals, its plasma frequencies missed the measured ones by 13% in the median and were mostly too high, most of all in the magnets Fe and FeSn, at 1.7 and 2.6 times the measured."}, "notes": ["BoltzTraP2 interpolated the bands from 927 irreducible k-points. The sums over the Fermi surface are at 300 K, without spin–orbit coupling. The plasma frequency is Drude's, unscreened. All electrons are taken to have one mean free path λ, which isn't calculated. Correlations that make electrons heavier are left out."], "values": {"plasma_frequency_eV": 2.96, "rms_fermi_velocity_1e5_m_per_s": 5.19, "resistivity_times_mean_free_path_1e-16_ohm_m2": 30.8, "lowest_plasma_frequency_eV": 1.51, "highest_plasma_frequency_eV": 3.66, "resistivity_times_mean_free_path_along_best_axis_1e-16_ohm_m2": 21.8, "resistivity_times_mean_free_path_along_worst_axis_1e-16_ohm_m2": 91.2}, "structure": {"cell": {"a": 5.224, "b": 4.067, "c": 7.395, "beta": 88.71}, "sites": [["Ag", "1a", 0, 0, 0], ["Rh", "1f", 0, 0.5, 0.5], ["Te", "2m", 0.2811, 0, 0.6198], ["Te", "2n", 0.2387, 0.5, 0.1798]], "relaxed_in": "r²SCAN+rVV10", "starting_structure": "a calculated one from the Alexandria database"}, "ground_state": {"method": "r²SCAN+rVV10", "program": "dft", "energy_above_hull_meV_per_atom": 29, "magnetic_order": "none"}, "notes_on_the_results": {"notes": ["The plasma frequency is 3.66 eV along b, 3.25 at 15° from [101] and 1.51 at 4° from [10−1], with a root mean square of 2.96. On their own k-mesh, these sums have 0.32 states per eV and atom at the Fermi level.", "The resistivity times λ is 21.8 × 10⁻¹⁶ Ω m² along b, 24.5 at 15° from [101] and 91.2 at 5° from [10−1], with a harmonic mean of 30.8."]}, "run_times": {"this_property": ["r²SCAN+rVV10 single point with band energies, 5 runs (6 atoms, 280 k-points): from 9 s (bands at 351 k-points) to 18 s (bands at 927 k-points) on 16 vCPUs (AMD EPYC), summing to 62 s.", "BoltzTraP2, band interpolation and Boltzmann transport, 3 runs (6 atoms, 3 bands): from 5 s (351 irreducible k-points) to 6 s (927 irreducible k-points) on 4 vCPUs (AMD EPYC), summing to 17 s.", "Together these used 18 vCPU-minutes."]}}